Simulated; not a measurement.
{"reaction": "[Ag(C₅H₇O₂)(H₂O)₂] ⇌ [Ag(C₅H₇O₂)(OH)]⁻ + H₂O + H⁺", "what": "Loss of a proton from Ag(I) with 1 × acetylacetonate, at a net charge of 0", "ligand": {"name": "acetylacetonate", "as_a_neutral_molecule": "C₅H₈O₂", "SMILES_without_its_movable_protons,_and_with_its_donors_numbered": "CC(=[O:1])[CH-:3]C(C)=[O:2]"}, "about": "An equilibrium in water at 25 °C and infinite dilution, of the sort that decides what wet etches, cleans and polishes dissolve and keep in solution. A complex here has one central atom, and is given in its lowest form found, with whatever number of bound waters that has. Ions and ligands are crossed to fill series, so many of these species would really precipitate, polymerise or react further, or form too slowly to be seen, and none of that is considered.", "series": ["Loss of a proton from M(I) with 1 × acetylacetonate, at a net charge of 0", "Loss of a proton from Ag(I) with 1 × L, at a net charge of 0", "Loss of a proton from Ag(I) with n × acetylacetonate, at a net charge of +1 − n", "Loss of a proton from Ag(I) with 1 × acetylacetonate, at a net charge of q"], "method": {"solvent": "There are two models of the water, both inside a continuum. The fuller one gives each solute 12 explicit outer waters, beyond any that are bound to its centre. The other has no outer waters. The continuum has no hydrogen bonds, and hydrates small or highly charged ions too weakly, so without outer waters a reaction that neutralises charge is often too favourable by many powers of ten.", "structures": "The learned potential OrbMol-v2, with a cheap continuum and corrections from DFT, searched the number of bound waters, the donors, the protons' places, the shape and the conformation. The lowest forms were then relaxed in B3LYP-D4 by PySCF, in C-PCM water with SMD's radii, with def2-SVP on H to F, def2-TZVP on heavier atoms (less the main groups' f functions), and diffuse functions on N, chalcogens and halogens. They were ranked by their free energy in ωB97M-V, the main method, less 8 kJ/mol for each bound water, which is our estimate of its gain from outer waters. The lowest was given outer waters, as were any close second and any likely form with one or two more bound waters, which may last only among outer ones. The lowest of those was then taken, by that method and the potential's vibrations, or by DFT's own where those were in doubt. It's used in every method. The model with no outer waters uses the form from which that cluster was begun, which needn't be its own lowest. Except under its clusters, a species is described below as it is with no outer waters.", "outer_waters": "The learned potential searched about 250 arrangements of the outer waters on that form, and B3LYP-D4 relaxed the whole of the likeliest cluster in which the solute keeps its protons and ligands. Its vibrations are from one-sided differences of DFT's forces, less the potential's estimate of their anharmonic error. A solute X has the chemical potential of X(H₂O)₁₂, less that of (H₂O)₁₂ at a twelfth of the liquid's concentration. One minimum so stands for the liquid's many arrangements. Bound waters may come off as it relaxes, which leaves more than 12 outer ones, and those further ones are subtracted at water's own chemical potential. The solute's conformation isn't searched again among the waters, so it may keep an inner hydrogen bond that they would really open. A free ligand, or an ion with only water's ligands, usually has the mean of two or three independent searches. Any CCSD(T) value with outer waters is ωB97M-V's, plus what CCSD(T) changes in the reaction without them, in which each proton is for this counted as H₃O⁺ less H₂O. There is none if a species has another form among the waters.", "free_energies": "All methods share the terms for nuclear motion: a rigid rotor with B3LYP-D4's unscaled harmonic vibrations, from differences of its forces, with Grimme's free-rotor entropy for modes under about 100 cm⁻¹. Small imaginary wavenumbers, which waters' nearly free turns often give, count as real. The terms include the spin's multiplicity and the symmetry number, which for a complex and its clusters is that of its donors on the nearest ideal polyhedron, halved if it's chiral and its ligand isn't. A linear complex has the whole molecule's, if that is larger. Other forms, conformers and orbital degeneracy aren't counted. Solutes are at 1 mol/L, and water is the pure liquid.", "energies": "Final energies are single points by PySCF, in the def2-TZVPD basis with density fitting, in SMD's continuum of water at 25 °C, with SMD18's radii for Br and I and at least 2 Å for each metal. Elements past Kr have def2's scalar-relativistic core potentials, and there is no other relativity, no spin–orbit coupling and no counterpoise correction. The second continuum is C-PCM, with 1.2 times the van der Waals radii (1.32 Å for H, and at least 2.4 Å for metals) and no surface tensions. The values in a vacuum are on the same structures. There most ions with two or more negative charges don't bind their last electrons, which only the basis holds in. CCSD(T) is a composite estimate of its basis limit in a vacuum, with ωB97M-V's solvation energy added: Hartree–Fock in quadruple zeta, MP2's correlation extrapolated from triple and quadruple zeta (both by PySCF), and Psi4's DLPNO-CCSD(T) less its local MP2 in triple zeta, with its normal cut-offs, but for a tight one on pairs and looser ones on triples. The bases are jun-cc-pV(n+d)Z for H, B to F and Al to Cl, cc-pwCVnZ for the d block, and aug-cc-pwCVnZ less its highest diffuse shell for the heavier p block, with core potentials from Cu on. The d block's outer cores and the heavier p block's d shells are correlated, and other cores are frozen. On 14 small reactions of ours, the local approximation was 0.014 eV (0.6% of their mean size) from canonical CCSD(T) on average, and at most 0.04 eV (3%), and bound every complex a little too weakly.", "water": "With outer waters, a water molecule's chemical potential is the step from (H₂O)₁₂ to (H₂O)₁₃, by the means of about 16 searches of each. Without them, it's that of one molecule in the continuum, at 55.34 mol/L.", "protons": "With outer waters, the proton's chemical potential is calculated, as the step from (H₂O)₁₂ to H⁺(H₂O)₁₂. Without them it isn't calculated: its hydration free energy is −1112.5 kJ/mol, which Tissandier and colleagues derived from measurements (as given by Kelly, Cramer and Truhlar, J. Phys. Chem. B 111, 408).", "properties": "Charges, spins and Wiberg's bond orders are of ωB97M-V's orbitals in SMD, in intrinsic atomic orbitals that are built on the free atoms' Hartree–Fock orbitals. The frontier levels are that calculation's too, where the lowest empty one is often a diffuse state, and the dipole is about the centre of mass.", "tests": "Of 464 species that were searched again with twice the starts, 13 came out over 14 kJ/mol lower with outer waters, which is 2.5 powers of ten in a constant, and 13 as much higher. The largest fall was 25 kJ/mol. Of 925 searches of outer waters on ions that had several, 1 ended over 25 kJ/mol above their middle one, or the lower of two. Such a stray is left out, but wouldn't be noticed in a complex with a ligand, which nearly always has only one. In 189 reactions with no outer waters, ωB97M-V/def2-QZVPPD was 2.9 kJ/mol from the main method on average (4.2% of their free energies' mean size). In 189 reactions with no outer waters, ωB97M-V by Psi4 was 0.9 kJ/mol from the main method on average (1.3% of their free energies' mean size).", "runs": "The runs below include those on rival forms, whose warnings needn't apply to the forms that are used."}, "results": [{"model": "with 12 outer waters", "equation": "[Ag(C₅H₇O₂)(H₂O)₂] ⇌ [Ag(C₅H₇O₂)(OH)]⁻ + H₂O + H⁺", "known_error": "Against 183 pKa values of complexes and oxoacids that were measured, or follow from measured constants, ωB97M-V's values with 12 outer waters were 1.6 powers of ten off on average (26% of their mean size), with a mean error of −0.3. The other methods' average misses were: PBE0-D3(BJ) 2.2, r²SCAN-D4 2.6, CCSD(T) 2.1 (on 81). Between like-charged cases that differ only in the ion or the ligand, the 1548 changes were off by 55% of their measured mean size, and 90% of the 1221 of a power of ten or more had the right sign. Within one oxidation state, the 563 changes were off by 80% of their measured mean size, and 85% of the 362 of a power of ten or more had the right sign. The check of ωB97M-V, whose marks were 2 powers of ten, 50% and 85%, was missed. For the 50 with this case's charges, the mean error was −1.0, with a standard deviation of 2.2. For the 2 with this ion, the mean error was −0.2. Too few have this ligand to give an error for those.", "scatter": "Independent searches of one solute's outer waters scatter by about 6 kJ/mol, which here is a standard deviation of about 1.4 in the value.", "pKa": {"ωB97M-V": 10.6, "PBE0-D3(BJ)": 8.6, "r²SCAN-D4": 7.4}, "agreement": "The 3 methods agree in sign, and span 3.2, or 30% of ωB97M-V's value. They share the structures and the model of the water, whose errors aren't in that spread."}, {"model": "with no outer waters", "equation": "[Ag(C₅H₇O₂)(H₂O)] ⇌ [Ag(C₅H₇O₂)(OH)]⁻ + H⁺", "known_error": "Against 184 pKa values of complexes and oxoacids that were measured, or follow from measured constants, ωB97M-V's values with no outer waters were 3.7 powers of ten off on average (61% of their mean size), with a mean error of −1.6. The other methods' average misses were: PBE0-D3(BJ) 3.7, r²SCAN-D4 3.6, LC-ωPBE-D3(BJ) 3.8, CCSD(T) 4.3 (on 98). Between like-charged cases that differ only in the ion or the ligand, the 1583 changes were off by 91% of their measured mean size, and 87% of the 1256 of a power of ten or more had the right sign. Within one oxidation state, the 564 changes were off by 118% of their measured mean size, and 85% of the 363 of a power of ten or more had the right sign. The check of ωB97M-V, whose marks were 2 powers of ten, 50% and 85%, was missed. For the 51 with this case's charges, the mean error was −1.4, with a standard deviation of 3.9. For the 2 with this ion, the mean error was −2.1. Too few have this ligand to give an error for those.", "pKa": {"ωB97M-V": 10.9, "PBE0-D3(BJ)": 13.1, "r²SCAN-D4": 10.8, "LC-ωPBE-D3(BJ)": 13.5, "CCSD(T)": 13.0}, "agreement": "The 5 methods agree in sign, and span 2.7, or 25% of ωB97M-V's value. They share the structures and the model of the water, whose errors aren't in that spread.", "in_another_continuum": {"ωB97M-V in C-PCM": 11.4}}], "free_energy's_parts_kJ_per_mol": {"ωB97M-V energy in a vacuum": 1357.4, "ωB97M-V SMD solvation": -132.6, "the protons' cited hydration": -1112.5, "B3LYP-D4 nuclear motion, with spin and symmetry": -49.8, "total with no outer waters": 62.5, "ωB97M-V change to the model with outer waters": -2.1, "total with 12 outer waters": 60.4}, "species": [{"species": "[Ag(C₅H₇O₂)(H₂O)]", "spin": "singlet", "coordination_number": 2, "shape": "linear", "opposite_each_other": ["C of C₅H₇O₂ and H₂O"], "bonds_to_the_centre": [{"donor": "C of C₅H₇O₂", "B3LYP-D4_lengths_Å": [2.187], "ωB97M-V_bond_orders": [0.27]}, {"donor": "H₂O", "B3LYP-D4_lengths_Å": [2.212], "ωB97M-V_bond_orders": [0.17]}], "ωB97M-V_charges_e": {"Ag": 0.72, "C₅H₇O₂": -0.82, "H₂O": 0.1}, "most_positive_proton": {"on": "O", "ωB97M-V_charge_e": 0.437, "B3LYP-D4_bond_length_Å": 0.972}, "ωB97M-V_levels_eV": {"highest filled": -8.716, "lowest empty": 0.383}, "ωB97M-V_dipole_D": 13.32, "ωB97M-V_SMD_solvation_energy_kJ_per_mol": -118.9, "CCSD_T1_diagnostic": 0.0156, "B3LYP-D4_zero_point_energy_kJ_per_mol": 352.4, "symmetry_number": 1, "searched": {"relaxations by the learned potential": 220, "constitutions ranked by DFT": 26, "forms that DFT began to relax": 9}, "B3LYP-D4_harmonic_wavenumbers_cm⁻¹": "25 49 59 66 79 96 104 115 171 204 297 344 355 429 449 548 580 582 623 656 824 881 960 990 1018 1023 1028 1179 1272 1350 1364 1392 1400 1418 1426 1440 1584 1596 1635 3032 3039 3114 3123 3127 3153 3158 3744 3817", "B3LYP-D4_atoms_Å": "Ag 0.000 0.000 0.000; C -2.916 0.186 -1.999; C -2.257 -1.032 -1.377; O -2.037 -2.023 -2.099; C -1.968 -0.953 0.055; C -1.748 -2.118 0.918; C -1.204 -3.410 0.358; O -2.020 -2.053 2.133; H -2.837 1.083 -1.370; H -3.985 -0.044 -2.147; H -2.478 0.382 -2.989; H -2.526 -0.158 0.567; H -0.850 -4.050 1.178; H -0.400 -3.237 -0.370; H -2.014 -3.933 -0.178; O 2.005 0.933 -0.041; H 2.066 1.668 -0.675; H 2.259 1.317 0.815", "forms_compared_with_outer_waters": {"about": "Each is from its own search, and as DFT left it. Their free energies are by ωB97M-V and the learned potential's vibrations, and are unsure by about 10 kJ/mol. ", "forms": [{"form": "[Ag(C₅H₇O₂)(H₂O)₂]", "spin": "singlet", "shape": "T-shaped", "donors": {"C of C₅H₇O₂": 1, "H₂O": 2}, "free_energy_kJ_per_mol": 0}, {"form": "[Ag(C₅H₇O₂)(H₂O)]", "spin": "singlet", "shape": "linear", "donors": {"C of C₅H₇O₂": 1, "H₂O": 1}, "free_energy_kJ_per_mol": 9}]}, "its_clusters_with_outer_waters": [{"its_form_in_this_cluster": {"form": "[Ag(C₅H₇O₂)(H₂O)₂]", "spin": "singlet", "shape": "T-shaped", "donors": {"C of C₅H₇O₂": 1, "H₂O": 2}}, "hydrogen_bonds_given_to_the_outer_waters": 4, "hydrogen_bonds_taken_from_them": 5, "ωB97M-V_charge_on_them_e": -0.05, "B3LYP-D4_bonds_to_the_centre_Å": {"C of C₅H₇O₂": [2.25], "H₂O": [2.258, 2.53]}, "ωB97M-V_chemical_potential_less_that_with_no_outer_waters_kJ_per_mol": -11.2}], "the_first_cluster's_B3LYP-D4_atoms_Å": "Ag 0.000 0.000 0.000; C -2.054 -0.417 -2.892; C -1.087 -1.352 -2.200; O -0.152 -1.846 -2.889; C -1.312 -1.641 -0.807; C -0.741 -2.752 -0.061; C 0.465 -3.506 -0.561; O -1.267 -3.101 1.023; H -2.764 0.052 -2.198; H -2.615 -0.997 -3.644; H -1.492 0.360 -3.432; H -2.274 -1.298 -0.412; H 0.821 -4.193 0.217; H 1.270 -2.827 -0.865; H 0.182 -4.084 -1.456; O 1.007 1.999 0.304; H 1.581 2.078 -0.503; H 1.650 1.835 1.047; O 2.835 1.561 2.256; H 3.582 1.513 1.612; H 2.846 2.467 2.649; O 1.681 -0.912 1.656; H 2.002 -0.144 2.168; H 1.318 -1.583 2.284; O 0.549 -2.962 3.084; H -0.148 -3.133 2.407; H 0.065 -2.719 3.888; O 3.001 -1.027 -5.205; H 2.041 -1.164 -5.411; H 3.434 -1.859 -5.449; O 2.663 1.878 -1.812; H 2.507 0.961 -2.162; H 2.637 2.471 -2.578; O 3.621 -1.422 -0.202; H 3.190 -1.223 -1.067; H 2.906 -1.308 0.471; O 4.602 1.180 0.158; H 4.060 1.590 -0.548; H 4.391 0.222 0.062; O 0.296 -1.353 -5.498; H 0.049 -1.487 -4.543; H -0.144 -0.531 -5.761; O 0.428 4.486 1.399; H 0.552 3.645 0.899; H 0.556 5.190 0.744; O 2.502 4.131 3.198; H 1.785 4.364 2.558; H 3.226 4.744 2.999; O 2.368 -0.715 -2.551; H 1.475 -1.124 -2.582; H 2.725 -0.854 -3.463; O 4.138 -4.127 -0.249; H 5.099 -4.224 -0.178; H 3.982 -3.151 -0.230"}, {"species": "[Ag(C₅H₇O₂)(OH)]⁻", "spin": "singlet", "coordination_number": 2, "shape": "linear", "opposite_each_other": ["C of C₅H₇O₂ and OH"], "bonds_to_the_centre": [{"donor": "C of C₅H₇O₂", "B3LYP-D4_lengths_Å": [2.2], "ωB97M-V_bond_orders": [0.23]}, {"donor": "OH", "B3LYP-D4_lengths_Å": [2.1], "ωB97M-V_bond_orders": [0.3]}], "ωB97M-V_charges_e": {"Ag": 0.66, "C₅H₇O₂": -0.85, "OH": -0.81}, "most_positive_proton": {"on": "O", "ωB97M-V_charge_e": 0.363, "B3LYP-D4_bond_length_Å": 0.969}, "ωB97M-V_levels_eV": {"highest filled": -8.568, "lowest empty": 0.734}, "ωB97M-V_dipole_D": 4.04, "ωB97M-V_SMD_solvation_energy_kJ_per_mol": -251.5, "CCSD_T1_diagnostic": 0.0165, "B3LYP-D4_zero_point_energy_kJ_per_mol": 319.1, "symmetry_number": 1, "searched": {"relaxations by the learned potential": 220, "constitutions ranked by DFT": 17, "forms that DFT began to relax": 9}, "B3LYP-D4_harmonic_wavenumbers_cm⁻¹": "47 66 71 74 85 107 113 120 173 203 323 351 415 430 547 581 622 646 654 825 868 963 992 1017 1024 1028 1181 1278 1352 1366 1397 1401 1421 1426 1442 1582 1626 3032 3039 3113 3123 3127 3151 3157 3800", "B3LYP-D4_atoms_Å": "Ag 0.000 0.000 0.000; C 2.954 1.071 1.587; C 2.430 -0.344 1.411; O 3.205 -1.208 0.952; C 1.058 -0.585 1.838; C 0.492 -1.903 2.115; C 1.049 -3.144 1.456; O -0.461 -2.022 2.912; H 2.160 1.800 1.795; H 3.512 1.373 0.687; H 3.664 1.071 2.432; H 0.661 0.191 2.504; H 1.990 -3.423 1.959; H 1.289 -2.976 0.398; H 0.332 -3.970 1.560; O -1.084 0.636 -1.682; H -0.777 0.113 -2.438", "its_clusters_with_outer_waters": [{"hydrogen_bonds_given_to_the_outer_waters": 1, "hydrogen_bonds_taken_from_them": 5, "ωB97M-V_charge_on_them_e": -0.38, "B3LYP-D4_bonds_to_the_centre_Å": {"C of C₅H₇O₂": [2.215], "OH": [2.139]}, "ωB97M-V_chemical_potential_less_that_with_no_outer_waters_kJ_per_mol": -20.4}], "the_first_cluster's_B3LYP-D4_atoms_Å": "Ag 0.000 0.000 0.000; C 2.899 -1.671 -1.353; C 1.636 -1.188 -2.040; O 1.015 -1.988 -2.766; C 1.260 0.204 -1.811; C 0.317 0.950 -2.617; C -0.701 0.265 -3.493; O 0.347 2.211 -2.608; H 3.620 -1.975 -2.129; H 2.666 -2.563 -0.751; H 3.358 -0.909 -0.711; H 2.055 0.824 -1.386; H -1.451 0.990 -3.833; H -1.186 -0.572 -2.974; H -0.186 -0.158 -4.370; O -1.369 -0.242 1.626; O -0.551 1.940 2.895; H -2.236 0.024 1.255; H -0.758 1.822 3.849; H -0.892 1.109 2.441; O -3.056 3.100 -0.492; H -2.684 3.263 -1.391; H -2.367 3.434 0.129; O 2.829 -0.632 2.039; H 2.506 0.296 1.902; H 3.191 -0.633 2.937; O -1.278 -2.883 1.177; H -1.388 -1.906 1.369; H -1.761 -3.335 1.885; O -3.747 0.582 0.273; H -3.509 1.498 -0.029; H -4.545 0.696 0.808; O -1.945 3.603 -2.987; H -1.083 3.114 -2.926; H -1.700 4.539 -3.036; O -1.061 3.965 1.214; H -1.187 4.810 1.670; H -0.922 3.284 1.927; O 1.376 -2.992 2.005; H 1.784 -2.100 1.916; H 0.470 -2.928 1.621; O 0.506 -2.890 4.595; H 0.892 -2.952 3.682; H 1.200 -2.481 5.134; O 1.230 3.503 -0.332; H 0.950 3.030 -1.150; H 0.398 3.741 0.133; O 1.985 1.937 1.840; H 1.809 2.418 0.997; H 1.113 1.950 2.304; O -1.155 1.182 5.507; H -1.370 0.297 5.104; H -1.996 1.514 5.854; O -1.628 -1.135 4.191; H -1.537 -0.831 3.250; H -0.873 -1.751 4.339"}], "run_times": ["a search by a learned potential (OrbMol-v2, with a cheap continuum), with single points and forces by B3LYP-D4 in C-PCM water in PySCF, 2 runs (23 to 24 atoms): 308 to 539 s each on 16 vCPUs (AMD EPYC).", "relaxation of the likeliest forms by B3LYP-D4 in C-PCM water, in PySCF, 2 runs (23 to 24 atoms): 636 to 792 s each on 8 vCPUs (AMD EPYC).", "a search by a learned potential (OrbMol-v2, with a cheap continuum), with single points by B3LYP-D4 in C-PCM water in PySCF (3 atoms): 18 s on 8 vCPUs (AMD EPYC).", "relaxation of the likeliest forms by B3LYP-D4 in C-PCM water, in PySCF (3 atoms): 17 s on 4 vCPUs (AMD EPYC).", "vibrations by B3LYP-D4 in C-PCM water, in PySCF (3 atoms): 5 s on 4 vCPUs (AMD EPYC).", "def2-TZVPD single points in PySCF, in four functionals in SMD water, and in ωB97M-V also in C-PCM and a vacuum, 7 runs (3 to 18 atoms): 11 to 497 s each on 4 vCPUs (AMD EPYC).", "vibrations by B3LYP-D4 in C-PCM water, in PySCF, 2 runs (17 to 18 atoms): 283 to 287 s each on 16 vCPUs (Intel Xeon).", "a search for forms with more bound waters by a learned potential (OrbMol-v2, with a cheap continuum), with single points by B3LYP-D4 in C-PCM water in PySCF, 2 runs (23 to 24 atoms): 82 to 113 s each on 8 vCPUs (AMD EPYC).", "a search of outer waters by a learned potential (OrbMol-v2, with a cheap continuum), 4 runs (53 to 60 atoms): 761 to 1,142 s each on 32 vCPUs (AMD EPYC, Intel Xeon).", "relaxation with outer waters by B3LYP-D4 in C-PCM water, in PySCF, 4 runs (53 to 60 atoms): 803 to 1,193 s each on 16 vCPUs (AMD EPYC, Intel Xeon).", "def2-TZVPD single points in PySCF, in three functionals in SMD water, 2 runs (53 to 54 atoms): 1,202 to 1,500 s each on 16 vCPUs (AMD EPYC).", "def2-TZVPD single points in PySCF, in three functionals in SMD water, 2 runs (56 to 60 atoms): 765 to 972 s each on 32 vCPUs (AMD EPYC, Intel Xeon).", "vibrations with outer waters by B3LYP-D4 in C-PCM water, in PySCF, 4 runs (54 to 56 atoms): 1,837 to 2,752 s each on 32 vCPUs (AMD EPYC, Intel Xeon)."]}